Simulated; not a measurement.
{"formula": "CeCu4Al8", "space_group": "I4/mmm", "property": "altermagnetism and spin splitting", "method": {"name": "r²SCAN", "program": "dft", "known_error": "Its classing of a given order agreed with a second analysis for all 137 antiferromagnets in our tests, so it is as sure as the calculated order and structure."}, "notes": ["The remaining notes are on the crystal's structure and ground state.", "r²SCAN leaves the 4f electron of trivalent Ce at the Fermi level, which can make an insulator a metal. A partly filled 4f shell has several states in r²SCAN, and a calculation can end in one that is up to 0.1 eV per atom above the lowest.", "r²SCAN can give a metal moments that are too large, or that the real one lacks, and can choose the wrong order."], "caution": "The crystal's structure or ground state is in some doubt; see the notes after the results.", "values": {"is_altermagnet": false, "largest_spin_moment_within_a_sphere_μB": 0.9}, "structure": {"cell": {"a": 8.811, "c": 5.119}, "sites": [["Ce", "2a", 0, 0, 0], ["Cu", "8f", 0.25, 0.25, 0.25], ["Al", "8i", 0.3487, 0, 0], ["Al", "8j", 0.2785, 0.5, 0]], "relaxed_in": "r²SCAN", "starting_structure": "a calculated one from the Materials Project"}, "ground_state": {"method": "r²SCAN", "program": "dft", "energy_above_hull_meV_per_atom": 0, "magnetic_order": "antiferromagnetic", "kind_of_order_is_decided_in_this_method": false}, "notes_on_the_results": {"notes": ["In the calculated order, spins are parallel out to 5.12 Å, and opposed in half of the Ce–Ce pairs at 6.74 Å and in all at 8.81 Å. The real crystal's pattern can be another.", "It isn't an altermagnet, since a translation takes one spin's atoms to the other's, which makes the two spins' bands the same at every k-point. None of the orders that were searched is one.", "The remaining notes are on the crystal's structure and ground state.", "The magnetic order is undecided, since the lowest states are too close to rank with confidence."]}}